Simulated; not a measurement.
{"formula": "Ca2Co7P4", "space_group": "Pmn2_1", "property": "magnetic ground state among collinear orders", "method": {"name": "r²SCAN", "program": "dft", "known_error": "On metals of V to Ni other than oxides and halides in our tests, it told rightly whether a magnet has a net moment or is an antiferromagnet in 82 of 96, made strong magnets' net moments 14% too large on average, and gave moments to 13 of 22 that have no magnetic order. Its competing phases and elements may have used any of our builds. Put on one zero, their energies agreed within 0.13 meV per atom in nine of ten, but about one magnetic run in fifty ended in another state."}, "notes": ["The moments are spins alone, and a site's is that within a sphere whose radius is about 0.4 of its atom's shortest bond.", "A label such as Co1 counts that element's sites, in the structure's order.", "r²SCAN puts the magnetic metals Cr, Fe and Co too low in energy beside many of their compounds, so one that has been made can seem unstable, most of all where that element is among its competing phases.", "Plain r²SCAN's moments in the antiferromagnetic metals that we tested were about right where the measured ones are large, but 1 to 2 μB too high where those are about 2 μB or less. Plain r²SCAN also gives moments, small or large, to many metals that have no magnetic order."], "caution": "Some of these results are doubtful; see the notes after them.", "values": {"magnetic_order": "antiferromagnetic", "kind_of_order_is_decided_in_this_method": true, "net_moment_μB_per_formula_unit": 0.0, "site_moments_μB": {"Co1": [0.28, -0.28], "Co2": [0.18, -0.18], "Co3": [1.39, -1.39], "Co4": [0.51, -0.51], "Co5": [1.27, -1.27], "Co6": [0.68, -0.68], "Co7": [0.59, -0.59]}, "list_of_orders": [{"order": "the ground state's order (spins opposed in all of the Co4–Co5 pairs at 2.52 Å and none of the Co3–Co6 pairs at 5.43 Å)", "energy_meV_per_magnetic_atom": -4.1}, {"order": "spins opposed in all of the Co4–Co5 pairs at 2.52 Å and all of the Co3–Co6 pairs at 5.43 Å", "energy_meV_per_magnetic_atom": -1.4}, {"order": "parallel spins", "energy_meV_per_magnetic_atom": 0}]}, "structure": {"cell": {"a": 3.625, "b": 9.142, "c": 10.211}, "sites": [["Ca", "2a", 0, 0.0588, 0], ["Ca", "2a", 0, 0.4338, 0.2133], ["Co", "2a", 0, 0.0665, 0.6953], ["Co", "2a", 0, 0.0979, 0.2964], ["Co", "2a", 0, 0.3169, 0.783], ["Co", "2a", 0, 0.4134, 0.52], ["Co", "2a", 0, 0.6849, 0.4674], ["Co", "2a", 0, 0.7327, 0.8889], ["Co", "2a", 0, 0.7486, 0.1219], ["P", "2a", 0, 0.1822, 0.5009], ["P", "2a", 0, 0.4853, 0.9369], ["P", "2a", 0, 0.8211, 0.6869], ["P", "2a", 0, 0.8527, 0.3062]], "relaxed_in": "r²SCAN", "starting_structure": "a guess, made by putting other elements into another crystal's structure, and relaxing or resizing it with learned potentials"}, "ground_state": {"method": "r²SCAN", "program": "dft", "energy_above_hull_meV_per_atom": 45}, "notes_on_the_results": {"notes": ["By their coarse meshes of k-points, the list's energies can be several meV off.", "Spins are parallel out to 2.52 Å, and opposed in all of the Co4–Co5 pairs at 2.54 Å and in none of the Co4–Co7 pairs at 2.56 Å. That leaves out the Co atoms with smaller moments.", "This is the lowest state found from 44 collinear starts. The list's distances and energies, per magnetic atom, are from rougher runs with fewer k-points, on the structure relaxed from parallel spins. With the two compared states relaxed and with the full k-points, this state lies 5.4 meV per magnetic atom below parallel spins. The list leaves out further states, from +0.4 up. The atoms that count as magnetic here are 5/7 of the Co."]}}